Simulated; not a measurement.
{"formula": "In(OH)3", "space_group": "R-3", "property": "relaxed structure and ground state", "method": {"name": "r²SCAN+D3", "program": "dft", "in_general": "The crystal is relaxed with density functional theory in a plane-wave PAW code, using r²SCAN+D3, with spin. That is r²SCAN, a meta-GGA functional, with the D3(BJ) correction for dispersion forces. DFT starts from a learned potential's guess (PET-MAD or PET-OMat) where that lies near the starting structure, and from the starting structure too where the guess goes far. A few collinear magnetic orders are tried wherever a moment survives, and the relaxation keeps the starting symmetry unless such an order lowers it. All this is at 0 K, for perfectly ordered crystals, without zero-point energy, spin–orbit coupling or a Hubbard U. D3 adds an attraction between pairs of atoms, whose strength goes by their elements and their numbers of neighbours. It is used with Becke–Johnson damping and without its three-body term. D4 has one, but its pair terms differ too, since they depend on charges and have other fitted numbers. In the binding between layers, chains or molecules, that difference outweighed the triples in about half of 38 crystals that we compared. For some elements the pairs' strength can change abruptly with the number of neighbours, which put steps of up to 75 meV per atom in the energies of their measured crystals as we scaled the cells. Such steps turned up with Cr, Mn, Fe, Co, Ni, Ge, Mo, Tc, Ru, Pd, In, Sn, W, Re, Tl and Pb, though seldom with some of them.", "caveats": ["The real crystal is cubic, with each H in one of two places at random. This is an ordered model of it."]}, "notes": ["The dispersion term of r²SCAN+D3 can change abruptly with an atom's number of neighbours. As we scaled measured crystals' cells, this put steps of up to 5 meV per atom in the energies of some with In. We didn't check this crystal or its elements' references for such a step. One could make its cell and energy wrong."], "values": {"volume_Å3_per_atom": 8.97, "density_g_per_cm3": 4.39, "formation_energy_eV_per_atom": -1.402, "band_gap_eV": 3.61, "least_direct_gap_eV": 3.72, "magnetic_order": "none"}, "structure": {"cell": {"a": 11.283, "c": 6.834}, "sites": [["In", "3a", 0, 0, 0], ["In", "9e", 0.5, 0, 0], ["O", "18f", 0.0068, 0.1629, 0.176], ["O", "18f", 0.0533, 0.2734, 0.6046], ["H", "18f", 0.0241, 0.5993, 0.6494], ["H", "18f", 0.0742, 0.8811, 0.7374]], "relaxed_in": "r²SCAN+D3", "starting_structure": "a calculated one from the Materials Project", "before_relaxation": {"space_group": "R-3", "cell": {"a": 11.299, "c": 6.842}, "sites": [["In", "3a", 0, 0, 0], ["In", "9e", 0.5, 0, 0], ["O", "18f", 0.0059, 0.1628, 0.1761], ["O", "18f", 0.0541, 0.2744, 0.6059], ["H", "18f", 0.0256, 0.6002, 0.6485], ["H", "18f", 0.0758, 0.8808, 0.7379]]}}, "notes_on_the_results": {"notes": ["Relaxed In(OH)₃: space group R-3, 28 atoms in the primitive cell, 8.97 Å³ per atom, 4.39 g/cm³", "Neighbours: In1 has 6 O at 2.17 Å [InO₆ octahedron]. In2 has 6 O (2 at 2.15, 2 at 2.16 and 2 at 2.19 Å) [InO₆ octahedron, angles 86 to 94°]. O1 has 1 H at 0.99 Å and 2 In at 2.15 and 2.17 Å (In–O–In 134°). O2 has 1 H at 0.98 Å and 2 In at 2.16 and 2.19 Å (In–O–In 132°). H1 has 1 O at 0.98 Å, and faces 1 O at 1.85 Å (O–H···O 176°). H2 has 1 O at 0.99 Å, and faces 1 O at 1.69 Å (O–H···O 173°). The shortest In–In distance is 3.97 Å.", "Formation energy: −1.402 eV per atom, from fcc In (space group Fm-3m, not its usual form), O₂ molecules and H₂ molecules.", "Magnetism: no moments survive from a start with parallel spins.", "Band gap (r²SCAN+D3): 3.61 eV, indirect, from the zone-boundary point k = (0, 1, 0.5) to Γ. The least direct gap is 3.72 eV, at Γ. Here k is in the reciprocal axes of the conventional cell."]}, "run_times": {"this_calculation": ["The learned potential PET-MAD, first guess at the structure, which DFT may not use (28 atoms): 15 s on 4 vCPUs (AMD EPYC).", "r²SCAN+D3 single point (28 atoms, 32 k-points, spin-polarised): 10 s on 4 vCPUs (AMD EPYC).", "r²SCAN+D3 single point (28 atoms, 175 k-points): 6 s on 16 vCPUs (AMD EPYC).", "r²SCAN+D3 relaxation (28 atoms, 32 k-points, 6 steps): 6 s on 16 vCPUs (AMD EPYC).", "r²SCAN+D3 single point with band energies (28 atoms, 32 k-points, bands at 41 k-points): 5 s on 16 vCPUs (AMD EPYC).", "r²SCAN+D3 single point with band energies (28 atoms, 32 k-points, bands at 6 k-points): 6 s on 4 vCPUs (AMD EPYC).", "s-dftd3, D3 dispersion energies at several volumes (28 atoms): 2 s on 4 vCPUs (Intel Xeon).", "Together these used 6.7 vCPU-minutes."]}}